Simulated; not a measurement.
{"formula": "Y3Fe5O12", "space_group": "Ia-3d", "property": "the electronic and static permittivities, Born charges and optical vibrations at Γ", "method": {"name": "the dielectric response, starting from the crystal as relaxed in r²SCAN", "program": "our DFT code", "run_in": "r²SCAN, with HSE06's ε∞", "as_run": ["Our DFT code calculated the vibrations at Γ and the Born charges in r²SCAN, from the forces and the Berry phases with atoms moved, for the relaxed crystal, in its magnetic order. Perturbation theory here doesn't take that functional with spin, so the electronic permittivity is HSE06's, on the same structure. In our tests HSE06's electronic permittivity was 5% below the measured one in MnO, and 7 to 25% below PBEsol+U's in four oxides."], "by_quantity": ["birefringence: HSE06, on the structure from r²SCAN, of the electrons alone, at long wavelengths; in size", "electronic permittivity: HSE06, on the structure from r²SCAN", "refractive index: HSE06, on the structure from r²SCAN, of the electrons alone, at long wavelengths"], "in_general": "Perturbation theory gives the electronic permittivity and, except in most magnets, the Born charges. Where it can't take the ground state's functional, another stands in. Harmonic vibrations give the ions' part. Against measurements, r²SCAN's electronic permittivity was typically 5% off (HSE06's 2%), at worst 31% high or 66% low, and the top frequency 3%. Across 120 crystals, r²SCAN's static permittivity was typically 4% off below 20, and 21% above. Our DFT code gives the electrons' response and force constants. A repeat uses VASP. Our own scripts take slopes where runs give only forces or Berry phases, impose symmetry and sum rules, find the modes, and apply Gonze and Lee's formulas."}, "notes": ["Our DFT code calculated the vibrations at Γ and the Born charges in r²SCAN, from the forces and the Berry phases with atoms moved, for the relaxed crystal, in its magnetic order. Perturbation theory here doesn't take that functional with spin, so the electronic permittivity is HSE06's, on the same structure. In our tests HSE06's electronic permittivity was 5% below the measured one in MnO, and 7 to 25% below PBEsol+U's in four oxides."], "structure": {"cell": {"a": 12.353}, "sites": [["Y", "24c", 0.125, 0, 0.25], ["Fe", "16a", 0, 0, 0], ["Fe", "24d", 0.375, 0, 0.25], ["O", "96h", 0.0273, 0.0566, 0.6505]], "relaxed_in": "r²SCAN", "starting_structure": "a measured one from the Crystallography Open Database"}, "values": {"electronic_permittivity": "4.6 (in HSE06, on the structure from r²SCAN)", "static_permittivity": 17.5, "refractive_index": "2.144 (in HSE06, on the structure from r²SCAN)", "birefringence": "0 (in HSE06, on the structure from r²SCAN)", "lowest_optical_vibration_at_Γ_in_cm⁻¹": "96 (in r²SCAN)", "highest_vibration_at_Γ_without_the_longitudinal_shift_in_cm⁻¹": "713 (in r²SCAN)", "highest_vibration_at_Γ_with_the_longitudinal_shift_in_cm⁻¹": 720}, "notes_on_the_results": {"notes": ["Electronic permittivity ε∞, with the ions held: 4.60. Well below the gap and above the vibrations, the mean gives a refractive index of 2.144.", "Born charges in e, as means over directions: Y +3.90, Fe1 +4.39, Fe2 +2.77 (principal values +2.40, +2.40 and +3.51), O −2.40 (principal values −3.25, −2.06 and −1.90).", "Static permittivity, with the ions free and the cell held: 17.5. Of the 12.9 that the ions add to the mean, 3.02 comes from the vibration at 298 cm⁻¹ (kinetic energy 61% O, 24% Fe and 16% Y), 2.19 from that at 313 cm⁻¹ (79% O and 19% Fe) and 1.26 from that at 138 cm⁻¹ (79% Y and 15% Fe). The lowest vibration that adds 0.1 or more is at 96 cm⁻¹ (64% Y, 23% Fe and 12% O), and adds 0.15. The polar vibrations' mean frequency, weighted by what each adds and taken over inverse squares, is 220 cm⁻¹.", "Optical vibrations at Γ, without the longitudinal shift, run from 96 to 713 cm⁻¹, and number 237. The lowest one's kinetic energy is 64% Y, 23% Fe and 12% O, and the highest one's 86% O and 14% Fe. With the field that a long polar wave brings, the highest frequency in any direction is 720 cm⁻¹, and that vibration's kinetic energy is 77% O and 20% Fe.", "For comparison, the crystal was relaxed again and calculated wholly in PBEsol, with a U of 3.5 eV on Fe. Its volume there is 0.5% smaller. That gives a mean electronic permittivity of 5.88 and a static one of 18.2, with the lowest vibration at 95 cm⁻¹."]}, "run_times": {"this_calculation": ["Our DFT code, r²SCAN finite-difference Γ-point phonons with their ground state (80 atoms, 3×3×3 k-mesh, spin-polarised): 60 min on 16 vCPUs (Intel Xeon).", "Our DFT code, r²SCAN single point with Berry-phase polarisation, 12 runs (80 atoms, 3×3×3 k-mesh, spin-polarised): 12 to 64 min each on 16 vCPUs (Intel Xeon), summing to 8.1 h.", "Our DFT code, HSE06 single point (80 atoms, 2×2×2 k-mesh, spin-polarised): 53 min on 16 vCPUs (Intel Xeon).", "Our DFT code, HSE06 DFPT permittivity and Born charges with their ground state (80 atoms, 2×2×2 k-mesh, spin-polarised): 3.2 h on 32 vCPUs (Intel Xeon).", "Our DFT code, PBEsol+U single point, 2 runs (80 atoms, spin-polarised): 43 s (3×3×3 k-mesh) and 50 s (4×4×4 k-mesh) on 16 vCPUs (AMD EPYC).", "Our DFT code, PBEsol+U relaxation (80 atoms, 3×3×3 k-mesh, spin-polarised, 5 steps): 2.8 min on 16 vCPUs (AMD EPYC).", "Our DFT code, PBEsol+U single point with band energies, 3 runs (80 atoms, 4×4×4 k-mesh, spin-polarised): from 80 s (bands at 8 k-points) to 2.1 min (bands at 2 k-points) on 16 vCPUs, summing to 5.3 min.", "Our DFT code, PBEsol+U DFPT Γ-point phonons, permittivity and Born charges with their ground state (80 atoms, 3×3×3 k-mesh, 4×4×4 k-mesh for the field's response in a reduced basis, spin-polarised): 82 min on 32 vCPUs (Intel Xeon).", "Together these used 308 vCPU-hours."]}}